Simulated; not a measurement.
{"formula": "Sr2As", "space_group": "Pnnm", "property": "Bader charges", "method": {"name": "r²SCAN+rVV10, with Bader's analysis of the density", "program": "our DFT code", "known_error": "In our tests on over 100 crystals, our DFT code's and VASP's mean charges of an element differed by 0.01 e in the median, and by about 0.3 e at most, in perchlorates, where our DFT code's match a calculation with all the electrons."}, "notes": ["A Bader charge is not an oxidation state: in a salt it's usually smaller, and in an alloy it also counts how the atoms share the space.", "Our own script averages the atoms' charges, and gives any maximum of the density on a bond between two like atoms of a non-metal or metalloid to those atoms.", "Electrons between the atoms, as in an electride, count as an atom's unless the density has a maximum there."], "caution": "The crystal's structure or ground state is in some doubt; see the notes after the results.", "values": {"mean_charges_e": {"Sr": 1.15, "As": -2.3}, "mean_basin_volumes_Å3": {"Sr": 32.3, "As": 57.6}}, "structure": {"cell": {"a": 7.284, "b": 7.338, "c": 4.575}, "sites": [["Sr", "4g", 0.2824, 0.3154, 0], ["As", "2a", 0, 0, 0]], "relaxed_in": "r²SCAN+rVV10", "starting_structure": "a calculated one from the Alexandria database"}, "ground_state": {"method": "r²SCAN+rVV10", "program": "our DFT code", "energy_above_hull_meV_per_atom": 102, "magnetic_order": "ferromagnetic", "kind_of_order_is_decided_in_this_method": false}, "notes_on_the_results": {"notes": ["The remaining notes are on the crystal's structure and ground state.", "Another structure of this formula, one from the Materials Project in space group I4/mmm, lies 15 meV per atom below the crystal.", "The magnetic order is undecided, since a rougher run with opposed spins, which are slight within the atomic spheres, ended near or below parallel spins and wasn't followed up. DFT often gives a metal weak moments that the real one lacks, so this one's may not be real."]}, "run_times": {"this_property": ["Our DFT code, r²SCAN+rVV10 single point with Bader charges (6 atoms, 350 k-points, spin-polarised): 30 s on 16 vCPUs (Intel Xeon)."]}}